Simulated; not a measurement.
{"formula": "C10H10Br8N2Sn", "space_group": "P-1", "property": "orbital make-up of the electronic states", "method": {"name": "r²SCAN+rVV10, with Löwdin's projections of the states", "program": "our DFT code", "known_error": "In our tests on 61 crystals, our DFT code and VASP agreed within 0.05 eV on a centre and 1 point on a share nine times in ten, but another choice of orbitals often changes a share by 10 to 60% of itself, and typically moves a centre by 0.1 eV, or by 0.3 for an early metal's d and 0.7 for a metal's p."}, "notes": ["Our DFT code projects the states on free atoms' orbitals, made orthogonal by Löwdin's method, and our own script averages over energy, so counts and shares are approximate.", "A shell's centre is the mean energy of the middle 80% of its filled states, over all its element's atoms, and its marks are the means around their 10% and 90% points. Its count includes its share of the bonds, so a formally empty shell has one too.", "Energies are from the valence-band top, and states are counted down to −12 eV, or −17 for Sn 5s. A shell may have gaps between its marks, so its centre is a mean and needn't be a level. Weight in a distant band can pull a mark far out, and the centre too.", "The shares of the highest filled and the lowest empty state are means over any states that are degenerate with them. Those within 0.3 eV can differ, since a flatter band nearby can outweigh that state.", "The rest of the states lies in shells that aren't named, such as most elements' outer s, or in no orbital, as between the atoms.", "These states are calculated without spin–orbit coupling, which would split Br 4p and Sn 5p.", "The remaining notes are on the crystal's structure and ground state.", "In a crystal of molecules, the gap in r²SCAN+rVV10 was typically 35 to 45% narrower than by G₀W₀ in our tests."], "caution": "Some of these results are doubtful; see the notes after them.", "structure": {"cell": {"a": 7.287, "b": 8.195, "c": 9.372, "alpha": 72.3, "beta": 67.65, "gamma": 82.19}, "sites": [["N", "2i", 0.4519, 0.6533, 0.2762], ["H", "2i", 0.126, 0.3813, 0.5791], ["H", "2i", 0.2743, 0.2004, 0.3894], ["H", "2i", 0.3438, 0.3817, 0.9363], ["H", "2i", 0.4559, 0.682, 0.8729], ["H", "2i", 0.5044, 0.7741, 0.2479], ["Sn", "1a", 0, 0, 0], ["C", "2i", 0.2388, 0.4299, 0.4623], ["C", "2i", 0.3058, 0.5942, 0.418], ["C", "2i", 0.3235, 0.3302, 0.3561], ["C", "2i", 0.463, 0.4418, 0.8277], ["C", "2i", 0.4727, 0.3951, 0.2095], ["Br", "2i", 0.0598, 0.669, 0.0976], ["Br", "2i", 0.2051, 0.7396, 0.551], ["Br", "2i", 0.2228, 0.0559, 0.142], ["Br", "2i", 0.3121, 0.021, 0.7322]], "relaxed_in": "r²SCAN+rVV10", "starting_structure": "a measured one from the Crystallography Open Database"}, "values": {"filled_shells": {"N 2p": {"electrons_per_atom": 3.5, "centre_eV": -7.39, "lower_mark_eV": -11.6, "upper_mark_eV": -2.6}, "H 1s": {"electrons_per_atom": 0.6, "centre_eV": -6.43, "lower_mark_eV": -10.8, "upper_mark_eV": -4.0}, "Sn 5s": {"electrons_per_atom": 1.2, "centre_eV": -7.26, "lower_mark_eV": -14.1, "upper_mark_eV": -6.1}, "Sn 5p": {"electrons_per_atom": 1.3, "centre_eV": -2.93, "lower_mark_eV": -3.2, "upper_mark_eV": -2.5}, "C 2p": {"electrons_per_atom": 2.8, "centre_eV": -5.37, "lower_mark_eV": -10.2, "upper_mark_eV": -1.9}, "Br 4p": {"electrons_per_atom": 5.3, "centre_eV": -1.33, "lower_mark_eV": -3.9, "upper_mark_eV": -0.2}}, "shares_within_0.3_eV_of_the_valence_band_top_percent": {"Br 4p": 97, "C 2p": 2, "the rest": 1}, "shares_within_0.3_eV_of_the_conduction_band_bottom_percent": {"Br 4p": 54, "Sn 5s": 36, "C 2p": 4, "N 2p": 1, "the rest": 5}, "shares_of_the_highest_filled_state_percent": {"Br 4p": 98, "C 2p": 1, "the rest": 1}, "shares_of_the_lowest_empty_state_percent": {"Br 4p": 54, "Sn 5s": 38, "C 2p": 1, "H 1s": 1, "the rest": 6}}, "ground_state": {"method": "r²SCAN+rVV10", "program": "our DFT code", "energy_above_hull_meV_per_atom": 182, "magnetic_order": "none"}, "notes_on_the_results": {"notes": ["What a shell has below the lowest energy that is counted, as in the 2s bands of N, O and F, is left out, so its count can be short. That limit may run through a band here, so the marks and centres of N 2p, H 1s and C 2p may depend on it."]}, "run_times": {"this_property": ["Our DFT code, r²SCAN+rVV10 single point with density of states (31 atoms, 48 k-points, 441-point k-mesh for the density of states): 77 s on 16 vCPUs (AMD EPYC)."]}}